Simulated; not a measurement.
{"formula": "Na2SbF5", "space_group": "P2_12_12_1", "property": "refractive index and optical absorption", "method": {"name": "r²SCAN by independent particles, moved to HSE06's gap, without excitons, local fields, phonons or spin–orbit coupling", "program": "dft", "known_error": "In our tests on 54 crystals with direct gaps over 1.2 eV, it missed the refractive index measured below the gap by 3% on average, while Abbe numbers were about a quarter too high, and absorption near the edge was often only half the measured."}, "notes": ["If p, d or f levels of Sb form a band edge, spin–orbit coupling mixes them, which can brighten a weak or forbidden transition, though not one that parity forbids.", "The onsets rest on HSE06's gap, which is too narrow in such halides, and leave out excitons, which lower a real edge and so take back part of that error. In our tests on five, that gap lay from 1.5 eV under the measured edge of absorption to 0.3 above it.", "Coordinates of k are in the reciprocal axes of the conventional cell.", "The remaining notes are on the crystal's structure and ground state.", "The gap of a halide in r²SCAN is typically 25 to 35% too narrow, by our tests."], "caution": "The crystal's structure or ground state is in some doubt; see the notes after the results.", "values": {"refractive_index_at_long_wavelengths": 1.51, "electronic_permittivity": 2.27, "refractive_index_at_589_nm": 1.53, "refractive_index_at_589_nm_by_polarisation": {"along a": 1.54, "along b": 1.49, "along c": 1.55}, "birefringence_at_long_wavelengths": 0.049, "birefringence_at_589_nm": 0.053, "abbe_number": 39, "onset_of_direct_absorption_at_1_per_μm_eV": 6.29, "onset_above_band_gap_eV": 0.04, "onset_of_direct_absorption_at_10_per_μm_eV": 6.47, "direct_absorption_at_589_nm_per_μm": 0, "efficiency_of_an_ideal_solar_cell_0.5_μm_thick_by_direct_absorption_percent": 0.0}, "measured": ["Measured: refractive index 1.476 (at 589 nm, greatest principal value).", "Measured: refractive index 1.435 (at 589 nm, least principal value).", "Measured: refractive index 1.467 (at 589 nm, middle principal value)."], "structure": {"cell": {"a": 5.414, "b": 8.092, "c": 11.098}, "sites": [["Na", "4a", 0.0027, 0.1103, 0.2385], ["Na", "4a", 0.0799, 0.6447, 0.9352], ["Sb", "4a", 0.0128, 0.0766, 0.8797], ["F", "4a", 0.1135, -0.0015, 0.7091], ["F", "4a", 0.1384, 0.5554, 0.4475], ["F", "4a", 0.1811, 0.36, 0.2058], ["F", "4a", 0.1735, 0.3627, 0.627], ["F", "4a", 0.2185, 0.1022, 0.4259]], "relaxed_in": "r²SCAN", "starting_structure": "a calculated one from the Materials Project"}, "ground_state": {"method": "r²SCAN", "program": "dft", "energy_above_hull_meV_per_atom": 0, "magnetic_order": "none"}, "notes_on_the_results": {"notes": ["Every transition is moved up by 0.85 eV, which makes the least direct gap 6.26 eV, as in HSE06. The band gap in HSE06 is 6.24 eV, and without phonons nothing is absorbed between the two.", "The transition across r²SCAN's least direct gap, at the zone-boundary point k = (0.5, 0, 0.5), is weak: its Kane energy 2|p|²/m is 0.09 eV, as a mean over polarisations (0.00 along a, 0.27 along b and 0.00 along c). Several states lie at each end, and the Kane energy is summed over those at one end. The first transition at that point whose mean Kane energy is 1 eV or more lies 0.25 eV higher.", "The polarisations' onsets lie close together: their spread, from where one reaches 1 per μm to where all do, is 0.02 eV.", "Up to 13 eV, the mean ε₂, smoothed by 0.1 eV, has peaks of 3.3 at 6.7 eV, 1.2 at 8.7 eV and 1.6 at 10.2 eV.", "The remaining notes are on the crystal's structure and ground state.", "Learned potentials relaxed some other structures of this formula and put them higher, and DFT didn't calculate them, so one may still be lower."]}, "run_times": {"this_property": ["HSE06 single point with band energies (32 atoms, 18 k-points, bands at 9 k-points): 69 s on 16 vCPUs (AMD EPYC).", "r²SCAN single point with independent-particle optics (32 atoms, 36 k-points, 18-point k-mesh for the optics, 237 bands, k·p interpolation between the k-points): 97 s on 4 vCPUs (AMD EPYC).", "r²SCAN single point with independent-particle optics (32 atoms, 36 k-points, 1 k-point for the optics, 63 empty bands): 50 s on 4 vCPUs (AMD EPYC).", "Together these used 28 vCPU-minutes."]}}